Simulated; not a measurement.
{"material": "amorphous SiO₂/largely crystalline HfO₂ with an oxide layer of 75% V and 25% Sn", "family": "dipole layers between amorphous silica and largely crystalline hafnia", "design": {"dopant": "Sn", "codopant": "V", "share": 75}, "added_cations_1e14_per_cm2": {"Sn": 1.81, "V": 5.44}, "method": "Learned potentials made this structure. NEP89 quenched the two films, and PET-MAD relaxed them, and then, with every mass set to 25 u, melted the middle of the stack at 5000 K, held it at 3200 K for 4.5 ps, cooled it to 1400 K in 9 ps and then to 100 K, and relaxed it. r²SCAN at 500 eV (PAW, Γ point, dipole correction) then relaxed it for up to 12 steps, towards 0.12 eV/Å. Atoms tagged 0 stayed where the potentials put them, and those tagged 2 moved as one body. The undoped stacks' and crystalline oxides' values were calculated beforehand in the DFT code, with the same PAW files. A threshold shift is the vacuum step of a blank, which is the same stack with a layer of HfO₂, less this stack's.", "check_against_measurements": "This method missed its check: for six elements, differences between mean shifts were 0.32 V off, where 0.25 was allowed and predicting no change gives 0.44. That supports a large change's direction, and not its size. The other quantities are unchecked. No measured shift was compared for Sn. No measured shift was compared for V.", "limits": "There is no silicon channel, gate metal or fixed charge, and the layer was put at the interface by hand. The potentials have no explicit long-range electrostatics. PET-MAD's energies favour large dipoles more than r²SCAN's do, so it probably exaggerates differences between layers. The slab's free faces can set its gap. The melt's height is fixed by an assumed volume for each oxide, which the added thickness mostly repeats.", "note": "This is one small glass. Its step scatters from glass to glass by 0.6 to 1.2 V, depending on the layer, so only the mean of many is a prediction. A state's shares are as the DFT code divides it among the atoms, and another division would give other shares.", "zero_of_the_shifts": "The blank only adds HfO₂ to HfO₂, which should shift nothing, yet its vacuum step lies 0.26 ± 0.05 V from that of the stack with no layer, for an unknown cause. So the zero of these shifts is unsure by about that much, and those from the blank were mostly more negative than the measured ones. This layer's mean shift is negative from the blank and positive from the stack with no layer, so the calculation doesn't show which way it moves a threshold.", "threshold_shift_of_all_cells_V": {"mean": -0.144, "standard_error": 0.078, "cells": 119, "mean_from_the_stack_with_no_layer": 0.134}, "r2SCAN": {"vacuum_step_hafnia_less_silica_eV": -0.788, "slab_gap_eV": 1.718, "highest_filled_state_shares": {"Si": 0.0, "O": 0.96, "Hf": 0.04, "Sn": 0.0, "V": 0.0}, "lowest_empty_state_shares": {"Si": 0.01, "O": 0.28, "Hf": 0.0, "Sn": 0.03, "V": 0.67}, "threshold_shift_V": -0.174, "largest_force_left_eV_per_angstrom": 0.115, "dopants": {"Sn": {"effective_coordination_number": 4.71, "oxygen_bond_angstrom": 2.011, "share_of_its_oxygens_on_Si": 0.67, "share_of_its_oxygens_on_Hf": 0.0}, "V": {"effective_coordination_number": 3.86, "oxygen_bond_angstrom": 1.714, "share_of_its_oxygens_on_Si": 0.27, "share_of_its_oxygens_on_Hf": 0.45}}, "Si_O_Si_bridges": 41, "oxygens_on_one_Si": 14, "O_O_bonds": 0}, "structure_from_the_learned_potentials": {"cell_angstrom": [10.5, 10.5, 30.0], "elements": "Si O Si O O Si Si O Si O O O O Si O Si O O O O Si O Si O O Si Si Si O O O O Si O O Si O O O Si O O O Si O Si O O O O O O O Si Si O O O O O O O Si Si Si O Si O O Si O O Hf Hf Hf Hf Hf O O O Hf Hf O Hf Hf O O O O O O Hf O O O O O O Hf Hf O Hf O O O O O O Hf O O O Hf O Hf O Hf Hf O O O O O Hf O Hf O O O O O Hf Hf O Hf Hf O O O O O O O O O Sn O O O O O V V O O O V V O O O V O O O O O O Sn V O", "tags": "111100101001000000000101111000010101001010100010101100110001111111110011222122222111221121121212111112121112121222121121221212121221122121112122111111111111111111111111111", "positions_angstrom": [[6.884, 4.726, 9.164], [4.67, 1.818, 12.469], [0.65, 1.678, 11.349], [10.137, 0.925, 12.375], [0.617, 8.298, 5.836], [5.634, 7.336, 8.516], [5.763, 6.433, 12.749], [6.863, 6.361, 8.966], [7.928, 10.34, 15.198], [8.092, 10.269, 7.912], [0.619, 5.64, 5.971], [4.876, 8.018, 9.746], [3.835, 1.949, 5.345], [0.667, 4.243, 6.801], [4.625, 6.351, 7.69], [8.202, 0.136, 6.317], [4.425, 3.103, 7.587], [7.179, 9.641, 5.506], [0.771, 4.534, 8.4], [8.822, 2.155, 8.546], [4.677, 1.736, 8.425], [5.386, 4.261, 9.586], [8.435, 2.931, 7.179], [1.751, 9.141, 10.25], [7.701, 0.678, 10.554], [4.147, 4.782, 10.486], [3.543, 2.067, 11.34], [1.352, 7.004, 6.432], [7.817, 1.752, 6.194], [5.42, 7.312, 5.344], [9.778, 3.491, 6.479], [9.7, 9.294, 10.206], [3.579, 0.453, 5.988], [8.941, 3.727, 12.855], [2.006, 3.444, 6.369], [4.602, 8.455, 11.255], [9.753, 10.49, 5.837], [1.272, 7.04, 8.065], [5.834, 7.95, 12.205], [5.799, 8.831, 5.91], [4.162, 9.095, 14.291], [2.869, 7.014, 5.883], [2.158, 1.444, 11.888], [7.788, 0.97, 8.96], [6.238, 1.427, 8.749], [0.658, 9.84, 6.333], [7.683, 4.299, 10.555], [2.009, 0.063, 5.779], [1.146, 6.516, 10.503], [0.725, 9.852, 7.942], [4.64, 10.022, 11.533], [0.989, 4.777, 13.291], [3.978, 0.544, 7.566], [3.627, 3.347, 6.191], [1.712, 7.855, 11.22], [0.57, 1.018, 9.878], [5.976, 8.555, 7.503], [4.214, 4.76, 5.592], [7.401, 4.099, 7.702], [3.331, 3.666, 11.28], [3.223, 7.752, 11.76], [3.885, 1.668, 9.826], [7.568, 4.282, 12.2], [1.557, 5.814, 9.101], [10.34, 4.345, 12.293], [4.833, 5.669, 11.667], [0.521, 9.932, 9.525], [4.978, 1.473, 14.825], [4.566, 9.791, 5.427], [4.319, 6.324, 6.087], [0.354, 3.279, 11.201], [3.085, 5.423, 9.452], [6.893, 4.418, 23.124], [9.481, 2.665, 24.223], [4.23, 9.667, 24.216], [2.464, 6.084, 20.473], [9.483, 9.664, 24.22], [8.334, 0.918, 24.648], [5.484, 6.166, 22.64], [2.762, 6.167, 22.835], [1.647, 4.418, 23.127], [3.808, 8.78, 18.426], [1.396, 6.057, 18.856], [0.512, 2.72, 20.528], [9.48, 6.164, 24.222], [5.524, 4.42, 24.599], [3.927, 0.063, 17.357], [1.553, 0.967, 20.974], [0.274, 7.92, 24.589], [9.165, 6.445, 17.457], [3.725, 3.819, 14.071], [1.647, 7.918, 23.119], [6.552, 2.543, 18.765], [8.332, 4.418, 24.651], [9.239, 9.064, 20.132], [0.273, 4.413, 24.597], [6.728, 7.772, 20.878], [6.788, 1.011, 21.001], [0.554, 9.653, 20.499], [2.653, 1.279, 18.494], [1.508, 2.893, 18.788], [6.896, 7.913, 23.121], [9.71, 5.833, 11.817], [2.76, 2.67, 22.839], [6.746, 4.396, 20.963], [1.062, 0.823, 17.003], [4.178, 1.488, 19.776], [0.235, 2.66, 22.641], [5.704, 6.009, 20.335], [8.014, 6.164, 22.829], [6.807, 0.478, 16.141], [5.481, 2.676, 22.639], [6.897, 0.918, 23.121], [2.76, 9.668, 22.827], [5.455, 2.781, 20.559], [5.523, 0.919, 24.588], [10.483, 5.006, 18.095], [8.541, 2.082, 18.749], [8.334, 7.91, 24.648], [1.493, 4.421, 21.08], [8.009, 2.669, 22.834], [3.083, 7.921, 24.646], [9.77, 1.165, 19.977], [4.23, 2.669, 24.225], [7.706, 0.237, 18.526], [1.644, 0.917, 23.121], [7.241, 5.798, 12.741], [3.083, 0.916, 24.646], [9.512, 3.794, 19.49], [0.232, 9.669, 22.635], [5.524, 7.918, 24.592], [5.776, 0.796, 17.824], [1.993, 4.621, 14.974], [3.083, 4.421, 24.656], [4.232, 6.168, 24.225], [7.339, 9.651, 20.249], [5.483, 9.663, 22.632], [5.61, 5.2, 18.334], [3.51, 4.94, 16.518], [0.263, 8.376, 16.511], [0.239, 6.163, 22.642], [4.048, 7.215, 19.746], [0.274, 0.913, 24.595], [8.006, 9.665, 22.839], [8.593, 8.341, 12.605], [5.202, 0.077, 13.358], [1.562, 7.908, 21.006], [0.656, 4.925, 16.314], [4.059, 7.767, 16.706], [1.072, 2.643, 15.085], [7.292, 10.424, 13.6], [0.058, 1.664, 16.0], [9.436, 7.597, 16.178], [6.428, 3.422, 12.96], [4.161, 4.663, 20.572], [2.12, 9.767, 19.04], [9.771, 7.172, 12.908], [3.942, 7.543, 15.015], [9.499, 2.604, 17.047], [5.831, 3.844, 15.673], [2.532, 6.72, 14.672], [4.856, 4.191, 17.136], [9.694, 6.756, 14.562], [9.367, 0.595, 15.147], [5.199, 6.515, 14.278], [4.246, 2.613, 17.518], [0.748, 8.009, 12.548], [8.18, 8.786, 15.692], [8.777, 10.154, 11.782], [5.188, 3.047, 14.184], [5.592, 9.523, 18.968]]}, "structure_after_r2SCAN": {"cell_angstrom": [10.5, 10.5, 30.0], "elements": "Si O Si O O Si Si O Si O O O O Si O Si O O O O Si O Si O O Si Si Si O O O O Si O O Si O O O Si O O O Si O Si O O O O O O O Si Si O O O O O O O Si Si Si O Si O O Si O O Hf Hf Hf Hf Hf O O O Hf Hf O Hf Hf O O O O O O Hf O O O O O O Hf Hf O Hf O O O O O O Hf O O O Hf O Hf O Hf Hf O O O O O Hf O Hf O O O O O Hf Hf O Hf Hf O O O O O O O O O Sn O O O O O V V O O O V V O O O V O O O O O O Sn V O", "tags": "111100101001000000000101111000010101001010100010101100110001111111110011222122222111221121121212111112121112121222121121221212121221122121112122111111111111111111111111111", "positions_angstrom": [[6.902, 4.725, 9.156], [4.747, 1.793, 12.432], [0.719, 1.658, 11.366], [10.192, 0.898, 12.363], [0.617, 8.298, 5.836], [5.634, 7.336, 8.516], [5.844, 6.414, 12.665], [6.863, 6.361, 8.966], [8.093, 10.412, 15.133], [8.092, 10.269, 7.912], [0.619, 5.64, 5.971], [4.866, 8.018, 9.733], [3.835, 1.949, 5.345], [0.667, 4.243, 6.801], [4.625, 6.351, 7.69], [8.202, 0.136, 6.317], [4.425, 3.103, 7.587], [7.179, 9.641, 5.506], [0.771, 4.534, 8.4], [8.822, 2.155, 8.546], [4.677, 1.736, 8.425], [5.417, 4.229, 9.576], [8.435, 2.931, 7.179], [1.792, 9.142, 10.247], [7.728, 0.667, 10.546], [4.174, 4.762, 10.462], [3.589, 2.058, 11.344], [1.352, 7.004, 6.432], [7.817, 1.752, 6.194], [5.42, 7.312, 5.344], [9.778, 3.491, 6.479], [9.74, 9.309, 10.204], [3.579, 0.453, 5.988], [8.945, 3.685, 12.845], [2.006, 3.444, 6.369], [4.647, 8.455, 11.25], [9.753, 10.49, 5.837], [1.272, 7.04, 8.065], [5.909, 7.938, 12.149], [5.799, 8.831, 5.91], [4.272, 9.07, 14.26], [2.869, 7.014, 5.883], [2.221, 1.419, 11.916], [7.788, 0.97, 8.96], [6.238, 1.427, 8.749], [0.658, 9.84, 6.333], [7.753, 4.289, 10.498], [2.009, 0.063, 5.779], [1.206, 6.529, 10.5], [0.725, 9.852, 7.942], [4.723, 10.018, 11.531], [0.985, 4.652, 13.457], [3.978, 0.544, 7.566], [3.627, 3.347, 6.191], [1.763, 7.864, 11.224], [0.642, 1.024, 9.881], [5.976, 8.555, 7.503], [4.214, 4.76, 5.592], [7.401, 4.099, 7.702], [3.384, 3.658, 11.295], [3.268, 7.772, 11.781], [3.884, 1.662, 9.82], [7.612, 4.271, 12.139], [1.572, 5.81, 9.097], [10.388, 4.28, 12.382], [4.874, 5.693, 11.593], [0.562, 9.94, 9.527], [5.021, 1.474, 14.778], [4.566, 9.791, 5.427], [4.319, 6.324, 6.087], [0.428, 3.26, 11.259], [3.093, 5.374, 9.427], [7.456, 4.368, 22.916], [10.044, 2.615, 24.015], [4.793, 9.617, 24.008], [2.79, 6.096, 20.276], [10.046, 9.615, 24.012], [8.897, 0.868, 24.44], [6.047, 6.116, 22.432], [3.326, 6.117, 22.627], [2.21, 4.368, 22.919], [4.272, 8.692, 18.301], [1.541, 6.148, 18.788], [1.024, 2.693, 20.317], [10.043, 6.114, 24.014], [6.088, 4.371, 24.391], [4.313, -0.013, 17.295], [2.145, 0.932, 20.682], [0.837, 7.87, 24.381], [9.09, 6.619, 17.498], [3.742, 3.806, 14.06], [2.21, 7.868, 22.911], [6.872, 2.544, 18.726], [8.896, 4.368, 24.443], [9.712, 8.927, 19.859], [0.836, 4.363, 24.389], [7.241, 7.663, 20.682], [7.534, 0.941, 20.773], [0.967, 9.624, 20.313], [3.041, 1.088, 18.534], [2.038, 2.768, 18.646], [7.459, 7.863, 22.913], [9.834, 5.777, 11.858], [3.323, 2.62, 22.631], [7.2, 4.349, 20.745], [1.287, 0.632, 17.117], [4.722, 1.299, 19.66], [0.798, 2.61, 22.433], [6.146, 5.985, 20.196], [8.578, 6.114, 22.621], [6.986, 0.614, 16.027], [6.044, 2.626, 22.431], [7.46, 0.868, 22.913], [3.323, 9.618, 22.619], [5.694, 2.886, 20.407], [6.086, 0.869, 24.38], [10.461, 5.272, 18.161], [8.782, 1.973, 19.086], [8.897, 7.861, 24.44], [2.006, 4.36, 20.883], [8.572, 2.62, 22.626], [3.646, 7.872, 24.438], [10.262, 1.041, 20.035], [4.794, 2.619, 24.017], [8.12, 0.213, 18.353], [2.207, 0.868, 22.913], [7.333, 5.808, 12.636], [3.646, 0.866, 24.438], [9.937, 3.746, 19.444], [0.795, 9.619, 22.427], [6.087, 7.868, 24.384], [6.128, 0.798, 17.822], [2.013, 4.524, 15.142], [3.646, 4.371, 24.448], [4.795, 6.118, 24.017], [7.825, 9.538, 20.036], [6.046, 9.614, 22.424], [5.925, 5.149, 18.18], [3.604, 4.836, 16.568], [0.266, 8.406, 16.411], [0.802, 6.113, 22.434], [4.454, 7.116, 19.62], [0.837, 0.863, 24.387], [8.569, 9.615, 22.631], [8.642, 8.308, 12.535], [5.293, 0.07, 13.352], [2.023, 7.879, 20.851], [0.609, 4.973, 16.411], [4.373, 7.628, 16.617], [1.263, 2.607, 15.333], [7.427, 10.467, 13.533], [0.251, 1.513, 16.177], [9.42, 7.649, 16.126], [6.398, 3.477, 12.83], [4.589, 4.582, 20.442], [2.551, 9.556, 18.927], [9.815, 7.154, 12.894], [4.058, 7.485, 14.948], [9.684, 2.327, 17.228], [5.944, 3.891, 15.511], [2.62, 6.682, 14.732], [5.07, 4.165, 17.036], [9.697, 6.749, 14.541], [9.582, 0.539, 15.143], [5.276, 6.452, 14.186], [4.635, 2.57, 17.479], [0.789, 8.004, 12.55], [8.199, 8.826, 15.6], [8.809, 10.154, 11.776], [5.209, 3.051, 14.106], [6.064, 9.403, 18.83]]}, "run_times": ["melt and quench of 2 cells with the learned potential PET-MAD, 64 runs (171 atoms): 2,137 to 6,844 s each on 4 vCPUs (AMD EPYC, Intel Xeon).", "r²SCAN relaxation, 128 runs (171 atoms): 112 to 1,856 s each on 16 vCPUs (AMD EPYC, Intel Xeon).", "HSE06 single point, 4 runs (171 atoms): 634 to 1,281 s each on 16 vCPUs (AMD EPYC, Intel Xeon)."]}